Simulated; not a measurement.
{"formula": "KTl3In2Br6", "space_group": "C2/m", "property": "orbital make-up of the electronic states", "method": {"name": "r²SCAN+rVV10, with Löwdin's projections of the states", "program": "our DFT code", "known_error": "In our tests on 61 crystals, our DFT code and VASP agreed within 0.05 eV on a centre and 1 point on a share nine times in ten, but another choice of orbitals often changes a share by 10 to 60% of itself, and typically moves a centre by 0.1 eV, or by 0.3 for an early metal's d and 0.7 for a metal's p."}, "notes": ["Our DFT code projects the states on free atoms' orbitals, made orthogonal by Löwdin's method, and our own script averages over energy, so counts and shares are approximate.", "A shell's centre is the mean energy of the middle 80% of its filled states, over all its element's atoms, and its marks are the means around their 10% and 90% points. Its count includes its share of the bonds, so a formally empty shell has one too.", "Energies are from the valence-band top, and states are counted down to −17 eV. A shell may have gaps between its marks, so its centre is a mean and needn't be a level. Weight in a distant band can pull a mark far out, and the centre too.", "The shares of the highest filled and the lowest empty state are means over any states that are degenerate with them. Those within 0.3 eV can differ, since a flatter band nearby can outweigh that state.", "The rest of the states lies in shells that aren't named, such as most elements' outer s, or in no orbital, as between the atoms. Most metals' empty p shells aren't projected on, so their neighbours' counts and shares take in part of that weight.", "These states are calculated without spin–orbit coupling, which would split Br 4p, In 5p and Tl 6p.", "The remaining notes are on the crystal's structure and ground state.", "Without spin–orbit coupling, the gap in r²SCAN+rVV10 of a halide of Tl or Pb is typically about 10% too narrow.", "With spin–orbit coupling a gap in r²SCAN+rVV10 is usually too narrow, so it needn't be nearer the real one than the gap without."], "values": {"filled_shells": {"K 3p": {"electrons_per_atom": 6.0, "centre_eV": -13.22, "lower_mark_eV": -13.3, "upper_mark_eV": -13.2}, "Tl 6s": {"electrons_per_atom": 2.0, "centre_eV": -4.32, "lower_mark_eV": -5.4, "upper_mark_eV": -1.3}, "Tl 6p": {"electrons_per_atom": 0.8, "centre_eV": null, "lower_mark_eV": null, "upper_mark_eV": -1.6}, "In 5s": {"electrons_per_atom": 1.9, "centre_eV": -2.58, "lower_mark_eV": -4.5, "upper_mark_eV": -0.3}, "In 5p": {"electrons_per_atom": 0.8, "centre_eV": null, "lower_mark_eV": null, "upper_mark_eV": -1.8}, "Br 4p": {"electrons_per_atom": 5.4, "centre_eV": -2.49, "lower_mark_eV": -4.1, "upper_mark_eV": -1.2}}, "shares_within_0.3_eV_of_the_valence_band_top_percent": {"Br 4p": 50, "In 5s": 35, "Tl 6s": 9, "Tl 6p": 3, "In 5p": 1, "the rest": 2}, "shares_within_0.3_eV_of_the_conduction_band_bottom_percent": {"Tl 6p": 46, "In 5p": 36, "Br 4p": 4, "the rest": 14}, "shares_of_the_highest_filled_state_percent": {"Br 4p": 52, "In 5s": 33, "Tl 6s": 11, "Tl 6p": 2, "the rest": 2}, "shares_of_the_lowest_empty_state_percent": {"Tl 6p": 47, "In 5p": 37, "Br 4p": 2, "the rest": 14}}, "structure": {"cell": {"a": 8.071, "b": 13.949, "c": 8.034, "beta": 109.46}, "sites": [["K", "2a", 0, 0, 0], ["Tl", "2d", 0, 0.5, 0.5], ["Tl", "4h", 0, 0.1677, 0.5], ["In", "4g", 0, 0.3336, 0], ["Br", "4i", 0.2458, 0, 0.7508], ["Br", "8j", 0.2456, 0.165, 0.2437]], "relaxed_in": "r²SCAN+rVV10", "starting_structure": "a calculated one from the Alexandria database"}, "ground_state": {"method": "r²SCAN+rVV10", "program": "our DFT code", "energy_above_hull_meV_per_atom": 42, "magnetic_order": "none"}, "notes_on_the_results": {"notes": ["Part of Tl 6p lies far down, among the s bands, which pull its lower mark down to −14.8 eV, and can pull its centre too, which comes out at −4.54 eV, so neither is given as a value.", "Part of In 5p lies far down, among the s bands, which pull its lower mark down to −14.8 eV, and can pull its centre too, which comes out at −4.38 eV, so neither is given as a value.", "The highest energy at which K 3p holds most of the states is −13.20 eV, and the next band begins 2.40 eV above that."]}, "run_times": {"this_property": ["Our DFT code, r²SCAN+rVV10 single point with density of states (12 atoms, 4×4×4 k-mesh, 648-point k-mesh for the density of states): 75 s on 16 vCPUs (Intel Xeon)."]}}